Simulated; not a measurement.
{"formula": "MgZn7O8", "space_group": "Cm", "property": "point defect", "of": {"defect": "interstitial H"}, "method": {"name": "HSE06 supercell at one k-point, with the atoms held where r²SCAN left them after a search in PBEsol, and corrected for its size", "program": "VASP 6.6.1, with our DFT code for the band gap and the permittivities, and pydefect 0.10.1 for the correction", "known_error": "Hydrogen's levels were 0.09 eV from measured ones on average in eight semiconductors."}, "notes": ["Charges from +1 to −1 were calculated, in a supercell of 64 atoms whose images lie 10.0 Å apart. There, at one mean-value k-point, away from Γ, VASP relaxed twelve defect structures with PBEsol, and then, with r²SCAN, the best at each charge that the defect held. A relaxation stops, often at its first step in the second functional, once it is predicted to gain under 4 meV more in the first or 8 meV in the second, and that gain is counted. One that runs out of steps may have up to 50 meV left. The size correction (after Kumagai and Oba) uses a static permittivity of 8.2 to 9.1 by axis.", "Only its likeliest places were calculated, so a lower one may have been missed. Only the nearest neighbours are listed, so longer bonds may be left out.", "The remaining notes are on the crystal's structure and ground state.", "The gap of an oxide of Zn, Cd, In or tetravalent Sn in r²SCAN is often half the real one."], "caution": "Some of these results are doubtful; see the notes after them.", "structure": {"cell": {"a": 10.398, "b": 6.478, "c": 7.649, "beta": 132.82}, "sites": [["Mg", "2a", 0, 0, 0], ["Zn", "2a", 0.0854, 0, 0.6678], ["Zn", "2a", 0.5023, 0, 0.0019], ["Zn", "2a", 0.5832, 0, 0.6656], ["Zn", "4b", 0.2499, 0.2514, 0.4994], ["Zn", "4b", 0.3349, 0.2482, 0.167], ["O", "2a", 0.1894, 0, 0.9999], ["O", "2a", 0.2754, 0, 0.6672], ["O", "2a", 0.6926, 0, 0.0006], ["O", "2a", 0.775, 0, 0.6682], ["O", "4b", 0.0245, 0.2493, 0.166], ["O", "4b", 0.441, 0.2505, 0.5001]], "relaxed_in": "r²SCAN", "starting_structure": "an ordered model of a disordered alloy, made by putting other elements into a structure from the Materials Project or the Crystallography Open Database and relaxing it with the learned potential PET-OMat"}, "values": {"host_band_gap_eV": 2.82, "stable_charges": [1, 0], "transition_levels": [{"charges": "+1/0", "above_valence_band_eV": 2.77, "below_conduction_band_eV": 0.04, "kind": "shallow donor"}]}, "ground_state": {"method": "r²SCAN", "program": "our DFT code", "energy_above_hull_meV_per_atom": 12, "magnetic_order": "none"}, "notes_on_the_results": {"notes": ["VASP then ran HSE06 on two of the defect's structures and on the perfect cell, with the atoms held. Those are the states that were stable in r²SCAN or might become so, and the hybrid hasn't tested any other charge. The valence-band top is the perfect cell's highest level, moved by r²SCAN's step from its k-point to the true top, and the gap of 2.8 eV is HSE06's by our DFT code.", "As the Fermi level rises through the gap, the defect's charge goes from +1 to 0. (+1/0) is shallow: no deeper state of its electron was found, and a hydrogen-like model with a calculated band mass of 0.23 free-electron masses binds it by roughly 0.044 eV. No negative state was found to be stable in the gap.", "Counting from the valence-band top, the study from r²SCAN's energies, in the same gap, has (+1/0) shallow, about 0.044 eV from the conduction-band bottom by a hydrogen-like model.", "At a charge of +1, it has 1 O at 0.96 Å, and one Zn atom has moved 0.8 Å away from it.", "In HSE06 some of the charge is in a band at a charge of 0, so that state is left out.", "These further numbers aren't settled. A state at a charge of 0 isn't counted, since some of the charge is in a band. If it is counted, then by HSE06's own states, at +1 and 0, (+1/0) lies 0.49 eV inside the conduction band. The energy of so spread an electron depends on the cell. At its one k-point, the perfect crystal's lowest empty level lies 0.96 eV above the conduction-band bottom, and the electron gains up to 0.17 eV by exchange with itself.", "A shallow level's depth isn't the hybrid's own, since the model takes its mass and permittivity from the study in r²SCAN. HSE06 often makes so wide a gap too narrow, by a few tenths of an eV or, in the widest, by over 2 eV, so levels may lie further from one edge or both than is given, and one just inside the true gap may be missed."]}, "run_times": {"this_property": ["Our DFT code, r²SCAN single point (16 atoms, 45 k-points): 9 s on 4 vCPUs (AMD EPYC 9R45).", "Our DFT code, HSE06 single point (16 atoms, 45 k-points): 49 s on 16 vCPUs (Intel Xeon 6975P-C).", "Our DFT code, r²SCAN single point with band energies (16 atoms, 100 k-points, bands at 4 k-points): 26 s on 4 vCPUs (Intel Xeon 6975P-C).", "Our DFT code, r²SCAN DFPT Γ-point phonons, permittivity and Born charges with their ground state (16 atoms, 96 k-points, 336-point k-mesh for the density and further k-points of its own for the field's response): 19 min on 4 vCPUs (Intel Xeon Platinum 8488C).", "pydefect, finite-size charge corrections, 13 runs: 2 to 3 s each on 4 vCPUs, summing to 34 s.", "Its runs, timed or not, include those on the perfect crystal, and the semilocal search for the defect's structures."]}}